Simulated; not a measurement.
{"material": "GaS on ZrNBr", "family": "stacked monolayers of unlike semiconductors", "design": {"first": "ZrNBr", "second": "GaS"}, "what": "The band offsets of one monolayer on another. The barrier for an electron is the second sheet's conduction edge less the first's, and for a hole the first's valence edge less the second's. Where a sheet's two faces are of different elements, the one named last faces the other sheet. A polar sheet's free structure may be given either way up. No sheet's stability was tested. Structures are Cartesian, in Å.", "method": "Each free sheet is relaxed in r²SCAN+rVV10 within its structure type, after a rough relaxation in PBEsol. Its band edges against the vacuum are HSE06's, with r²SCAN's shift by spin–orbit coupling. A slightly strained common cell, relaxed in r²SCAN+rVV10, adds the dipole that joining makes. It stands for a twisted or incommensurate stack, on which the spacing and binding depend. The sheets' mixing of states and screening of each other are left out, as are excitons, and an alloy is one ordered cell. All is in VASP, without spin polarisation.", "check_against_measurements": {"summary": "No barrier for electrons was scored against a measurement in this family. Five between dichalcogenides of Mo, W or Pt were missed by 0.07 eV on average (Baranowski 2017, Li 2021, Catanzaro 2023, Zhao 2024, Zhang 2025). The one that was found for another sheet, from MoS₂ into BN, is converted from two measurements for holes that disagree (Xing 2020, Huberich 2026), and the calculation is 1.3 eV under their mean. The barrier for holes failed its check, mostly through doubtful measurements that it missed by up to 2.8 eV, as from WSe₂ into SnS₂ (Zribi 2019). It was 0.4 to 0.5 eV too small into BN from three dichalcogenides (Ulstrup 2019, Sushko 2020, Magorrian 2022), and 0.4 too large from MoSe₂ into PbI₂ (Xiao 2020). From WS₂ into GaS it is 0.97 eV, against 0.58 for stoichiometric GaS and 0.92 for a sulphur-poor film (Lu 2021). The least change below is a guess from those misses. No binding energy was checked.", "properties": {"barrier for electrons": {"bar": "unchecked", "least_change_taken_as_resolved": "0.6 eV"}}, "failed": {"barrier for holes": "an error in a change of 1.12 eV, against a bar of 0.35 and 1.07 for predicting no change, mostly through three doubtful measurements among nine"}}, "caution": "Some of these results are doubtful; see the notes after them.", "first": {"name": "ZrNBr", "formula": "ZrNBr", "structure_type": "like β-ZrNCl", "edges_against_the_facing_vacuum_eV": {"r2SCAN": {"valence": -6.582, "conduction": -4.626}, "HSE06": {"valence": -6.989, "conduction": -4.391}, "HSE06_with_spin_orbit_shift": {"valence": -6.968, "conduction": -4.389}}, "edges_in_this_cell's_zone": ["0.15 Å⁻¹ from Γ", "K"], "gap_eV": 2.579, "least_direct_gap_eV": 3.064, "vacuum_rise_from_far_to_facing_side_eV": -0.0, "before_relaxing": {"symbols": ["Br", "Zr", "N", "N", "Zr", "Br"], "cell": [[3.62, 0.0, 0.0], [-1.81, 3.135012, 0.0], [0.0, 0.0, 20.678366]], "positions": [[1.81, 1.045004, 7.0], [0.0, 0.0, 9.039183], [-0.0, 2.090008, 9.489183], [0.0, 0.0, 11.189183], [-0.0, 2.090008, 11.639183], [1.81, 1.045004, 13.678366]]}, "relaxed": {"symbols": ["Br", "Zr", "N", "N", "Zr", "Br"], "cell": [[3.643729, 0.0, 0.0], [-1.821864, 3.155562, 0.0], [0.0, 0.0, 20.557215]], "positions": [[1.821864, 1.051854, 7.0], [0.0, -0.0, 8.977796], [0.0, 2.103708, 9.415787], [0.0, -0.0, 11.141428], [0.0, 2.103708, 11.579419], [1.821864, 1.051854, 13.557215]]}}, "second": {"name": "GaS", "formula": "GaS", "structure_type": "like GaSe, with pairs of bonded cations", "edges_against_the_facing_vacuum_eV": {"r2SCAN": {"valence": -6.477, "conduction": -3.628}, "HSE06": {"valence": -6.811, "conduction": -3.51}, "HSE06_with_spin_orbit_shift": {"valence": -6.807, "conduction": -3.509}}, "edges_in_this_cell's_zone": ["0.34 Å⁻¹ from Γ", "M"], "gap_eV": 3.297, "least_direct_gap_eV": 3.82, "vacuum_rise_from_far_to_facing_side_eV": 0.0, "before_relaxing": {"symbols": ["S", "Ga", "Ga", "S"], "cell": [[3.4958, 0.0, 0.0], [-1.7479, 3.027452, 0.0], [0.0, 0.0, 18.517846]], "positions": [[0.0, 2.018301, 7.0], [0.0, 0.0, 8.038923], [0.0, 0.0, 10.478923], [0.0, 2.018301, 11.517846]]}, "relaxed": {"symbols": ["S", "Ga", "Ga", "S"], "cell": [[3.574396, 0.0, 0.0], [-1.787198, 3.095518, 0.0], [0.0, 0.0, 18.595889]], "positions": [[-0.0, 2.063679, 7.0], [-0.0, 0.0, 8.078039], [-0.0, 0.0, 10.51785], [-0.0, 2.063679, 11.595889]]}}, "alignment": "type II, with electrons in ZrNBr and holes in GaS, 2.39 eV apart", "barriers_from_first_into_second_eV": {"electron": 0.906, "hole": -0.188}, "stack": {"principal_strains": [[-0.0095, -0.0095], [0.0097, 0.0097]], "spacing_A": 3.534, "rigid_binding_meV_per_A2": 13.13, "rise_of_second_sheet_by_the_dipole_eV": 0.027, "before_relaxing": {"symbols": ["Br", "Zr", "N", "N", "Zr", "Br", "Br", "Zr", "N", "N", "Zr", "Br", "Br", "Zr", "N", "N", "Zr", "Br", "Br", "Zr", "N", "N", "Zr", "Br", "Br", "Zr", "N", "N", "Zr", "Br", "Br", "Zr", "N", "N", "Zr", "Br", "Br", "Zr", "N", "N", "Zr", "Br", "S", "Ga", "Ga", "S", "S", "Ga", "Ga", "S", "S", "Ga", "Ga", "S", "S", "Ga", "Ga", "S", "S", "Ga", "Ga", "S", "S", "Ga", "Ga", "S", "S", "Ga", "Ga", "S"], "cell": [[9.549123, 0.0, 0.0], [4.774561, 8.269783, 0.0], [0.0, 0.0, 28.528104]], "positions": [[10.231203, 7.482184, 7.0], [11.595363, 5.906988, 8.977796], [9.549123, 5.513188, 9.415787], [11.595363, 5.906988, 11.141428], [9.549123, 5.513188, 11.579419], [10.231203, 7.482184, 13.557215], [7.502882, 5.119389, 7.0], [8.867043, 3.544193, 8.977796], [6.820802, 3.150393, 9.415787], [8.867043, 3.544193, 11.141428], [6.820802, 3.150393, 11.579419], [7.502882, 5.119389, 13.557215], [4.774561, 2.756594, 7.0], [6.138722, 1.181398, 8.977796], [4.092481, 0.787598, 9.415787], [6.138722, 1.181398, 11.141428], [4.092481, 0.787598, 11.579419], [4.774561, 2.756594, 13.557215], [2.046241, 0.393799, 7.0], [8.184962, 7.088385, 8.977796], [6.138722, 6.694586, 9.415787], [8.184962, 7.088385, 11.141428], [6.138722, 6.694586, 11.579419], [2.046241, 0.393799, 13.557215], [4.092481, 6.300786, 7.0], [5.456641, 4.72559, 8.977796], [3.410401, 4.331791, 9.415787], [5.456641, 4.72559, 11.141428], [3.410401, 4.331791, 11.579419], [4.092481, 6.300786, 13.557215], [10.913283, 3.937991, 7.0], [2.728321, 2.362795, 8.977796], [10.231203, 1.968996, 9.415787], [2.728321, 2.362795, 11.141428], [10.231203, 1.968996, 11.579419], [10.913283, 3.937991, 13.557215], [8.184963, 1.575196, 7.0], [0.0, 0.0, 8.977796], [12.277443, 7.875983, 9.415787], [0.0, 0.0, 11.141428], [12.277443, 7.875983, 11.579419], [8.184963, 1.575196, 13.557215], [9.859122, 5.683188, 21.528104], [11.223283, 7.258385, 20.450065], [11.223283, 7.258385, 18.010254], [9.859122, 5.683188, 16.932215], [9.177042, 2.138996, 21.528104], [10.541203, 3.714193, 20.450065], [10.541203, 3.714193, 18.010254], [9.177042, 2.138996, 16.932215], [6.448721, 4.501791, 21.528104], [7.812882, 6.076988, 20.450065], [7.812882, 6.076988, 18.010254], [6.448721, 4.501791, 16.932215], [5.766641, 0.957598, 21.528104], [7.130802, 2.532795, 20.450065], [7.130802, 2.532795, 18.010254], [5.766641, 0.957598, 16.932215], [3.038321, 3.320393, 21.528104], [4.402481, 4.89559, 20.450065], [4.402481, 4.89559, 18.010254], [3.038321, 3.320393, 16.932215], [7.130802, 8.045983, 21.528104], [3.720401, 1.351398, 20.450065], [3.720401, 1.351398, 18.010254], [7.130802, 8.045983, 16.932215], [13.269523, 6.864586, 21.528104], [0.31, 0.17, 20.450065], [0.31, 0.17, 18.010254], [13.269523, 6.864586, 16.932215]]}, "relaxed": {"symbols": ["Br", "Zr", "N", "N", "Zr", "Br", "Br", "Zr", "N", "N", "Zr", "Br", "Br", "Zr", "N", "N", "Zr", "Br", "Br", "Zr", "N", "N", "Zr", "Br", "Br", "Zr", "N", "N", "Zr", "Br", "Br", "Zr", "N", "N", "Zr", "Br", "Br", "Zr", "N", "N", "Zr", "Br", "S", "Ga", "Ga", "S", "S", "Ga", "Ga", "S", "S", "Ga", "Ga", "S", "S", "Ga", "Ga", "S", "S", "Ga", "Ga", "S", "S", "Ga", "Ga", "S", "S", "Ga", "Ga", "S"], "cell": [[9.549123, 0.0, 0.0], [4.774561, 8.269783, 0.0], [0.0, 0.0, 28.709735]], "positions": [[10.231136, 7.480444, 7.00097], [11.594354, 5.90673, 8.99061], [9.548928, 5.512935, 9.440041], [11.594541, 5.905742, 11.173333], [9.54896, 5.512993, 11.622085], [10.230424, 7.481802, 13.615144], [7.504074, 5.119833, 7.000967], [8.867551, 3.544862, 8.990587], [6.821081, 3.150017, 9.437499], [8.866497, 3.544223, 11.173363], [6.820043, 3.149439, 11.61999], [7.508086, 5.121816, 13.610153], [4.77457, 2.756431, 7.0], [6.13829, 1.18217, 8.989442], [4.092315, 0.787575, 9.437515], [6.137102, 1.181548, 11.171776], [4.092609, 0.788738, 11.6196], [4.77654, 2.757324, 13.616133], [2.046346, 0.393169, 7.001082], [8.185704, 7.087503, 8.990429], [6.138944, 6.693996, 9.439526], [8.1864, 7.08895, 11.172783], [6.13906, 6.694087, 11.618936], [2.042849, 0.399709, 13.601461], [4.092127, 6.300821, 7.001081], [5.456213, 4.724423, 8.989505], [3.410581, 4.33206, 9.43757], [5.457816, 4.723148, 11.171721], [3.411502, 4.331234, 11.619994], [4.096533, 6.295232, 13.600995], [10.91216, 3.938587, 7.000981], [2.729378, 2.362763, 8.989575], [10.231762, 1.969204, 9.43951], [2.729809, 2.364381, 11.172086], [10.231381, 1.968933, 11.620498], [10.912321, 3.937833, 13.616094], [8.185335, 1.575255, 7.001088], [-8.1e-05, -2.2e-05, 8.993063], [12.276781, 7.875819, 9.439542], [-0.000653, -3e-06, 11.17264], [12.276831, 7.875778, 11.620124], [8.180437, 1.571216, 13.609623], [9.862216, 5.685853, 21.708748], [11.225788, 7.265487, 20.644244], [11.2207, 7.260951, 18.201934], [9.860896, 5.681932, 17.137343], [9.174308, 2.141502, 21.7076], [10.546051, 3.717494, 20.648164], [10.545596, 3.716804, 18.208708], [9.180572, 2.143753, 17.147603], [6.448576, 4.503574, 21.709083], [7.817914, 6.075703, 20.645557], [7.817172, 6.0737, 18.204368], [6.444855, 4.501922, 17.141708], [5.766681, 0.957513, 21.709735], [7.124559, 2.537733, 20.6457], [7.126822, 2.534989, 18.203194], [5.76809, 0.958396, 17.135074], [3.04037, 3.318815, 21.705517], [4.404223, 4.89551, 20.645221], [4.402955, 4.894109, 18.204765], [3.037919, 3.320306, 17.139387], [7.129056, 8.043917, 21.709251], [3.719963, 1.340874, 20.645992], [3.722167, 1.347377, 18.202775], [7.129852, 8.039841, 17.152224], [13.26761, 6.862785, 21.708737], [0.302687, 0.170772, 20.648463], [0.305342, 0.171425, 18.209541], [13.266552, 6.86768, 17.151656]]}}, "notes_on_the_results": {"warnings": ["One barrier is too near zero for this method to settle the type of alignment."]}, "run_times": ["r²SCAN+rVV10 relaxation of a free sheet in VASP, on 9×9 k-points, 2 runs (4 to 6 atoms): 364 to 498 s each on 16 vCPUs (AMD EPYC, Intel Xeon).", "r²SCAN and HSE06 bands of a free sheet in VASP, on 18×18 k-points, 2 runs (4 to 6 atoms): 616 to 741 s each on 16 vCPUs (AMD EPYC, Intel Xeon).", "r²SCAN bands of a free sheet with spin–orbit coupling in VASP, on 36×36 k-points, 2 runs (4 to 6 atoms): 809 to 1,015 s each on 16 vCPUs (AMD EPYC).", "r²SCAN+rVV10 search for the stack's spacing in VASP, on 3×3 k-points, 2 runs (70 atoms): 2,142 to 3,356 s each on 16 vCPUs (AMD EPYC).", "r²SCAN+rVV10 relaxation of the stack in VASP, on 3×3 k-points (70 atoms): 2,469 s on 16 vCPUs (AMD EPYC).", "r²SCAN+rVV10 energy and dipole of the stack in VASP, on 3×3 k-points (70 atoms): 2,733 s on 16 vCPUs (Intel Xeon).", "r²SCAN+rVV10 energy and dipole of the stack's lower sheet in VASP, on 3×3 k-points (42 atoms): 1,884 s on 16 vCPUs (Intel Xeon).", "r²SCAN+rVV10 energy and dipole of the stack's upper sheet in VASP, on 3×3 k-points (28 atoms): 481 s on 16 vCPUs (Intel Xeon)."]}